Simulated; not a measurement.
{"formula": "Au7Sn", "space_group": "C2/m", "property": "optical response and colour of a metal", "method": {"name": "r²SCAN", "program": "dft", "known_error": "In our tests on 21 metals, its reflectance near 633 nm missed the measured one by 4 percentage points in the median, but by 19 to 28 in copper, TiN and AuAl₂, and in an earlier test by 38 in VN."}, "notes": ["The spectrum is that of independent particles, without local fields or spin–orbit coupling. The free electrons' damping isn't calculated, but taken as 0.1 eV. The transitions between bands are smeared by 0.1 eV, and their lifetimes, which would smooth peaks and dips, are left out.", "A reflectance is a flat surface's at normal incidence, and the colour is that of its mirror reflection in daylight. They and ε are means over polarisations. The film is free-standing and has that mean ε, and the sunlight is AM1.5G. The sphere is far smaller than the wavelength, and a value for a range is a mean over photon energy.", "r²SCAN puts the filled d bands of Au too high, so any transitions from them begin too low, in a true metal by some tenths of an eV.", "The lowest plasmon is taken as the first energy at which ε₁ rises through zero with an ε₂ under 2, or under 5 if that zero is sharp."], "values": {"unscreened_plasma_energy_of_free_electrons_eV": 7.04, "least_unscreened_plasma_energy_over_polarisations_eV": 6.69, "polarisation_of_plasmon_and_onset": "none, as they are those of the mean ε", "lowest_plasmon_eV": null, "interband_onset_eV": null, "reflectance_percent": {"450 nm": 56, "550 nm": 70, "633 nm": 77, "650 nm": 78}, "permittivity_at_633_nm": {"ε1": -16, "ε2": 11}, "interband_ε2": {"0.5 eV": 100, "0.75 eV": 56, "1 eV": 31, "1.25 eV": 24, "1.5 eV": 19, "2 eV": 10, "3 eV": 8.4, "5 eV": 5.2}, "plasmonic_quality_−ε1/ε2_at_633_nm": 1.4, "colour_CIELAB": {"L*": 87, "a*": 1, "b*": 12, "C*": 12}, "sunlight_absorbed_by_an_opaque_piece_percent": 24, "daylight_through_a_10_nm_film_percent": 34, "width_of_hyperbolic_range_eV": 0.0, "absorption_of_a_small_sphere_in_water_um2_per_um3": {"400 to 700 nm": 23, "700 to 1350 nm": 2.5}, "mean_interband_ε2_from_800_to_2500_nm": 42}, "structure": {"cell": {"a": 9.425, "b": 4.186, "c": 8.19, "beta": 115.54}, "sites": [["Au", "2a", 0, 0, 0], ["Au", "4i", 0.2456, 0, 0.3691], ["Au", "4i", 0.2522, 0, 0.8788], ["Au", "4i", 0.4996, 0, 0.2472], ["Sn", "2c", 0, 0, 0.5]], "relaxed_in": "r²SCAN", "starting_structure": "a calculated one from the Alexandria database"}, "ground_state": {"method": "r²SCAN", "program": "dft", "energy_above_hull_meV_per_atom": 40, "magnetic_order": "none"}, "notes_on_the_results": {"notes": ["The free electrons' plasma energy is 7.04 eV (7.3 along b, 7.1 at 11° from c and 6.7 at 15° from a). The mean ε₁ first rises through zero at 5.12 eV, but with an ε₂ of 5.2 that is too damped to count as a plasmon. The mean ε has no plasmon up to 23 eV.", "The mean ε₂ of the transitions between bands is already over 1 at 0.3 eV, the lowest energy that is looked at, so no onset is given.", "At 633 nm, depending on the polarisation, the reflectance runs from 76 to 78%, a contrast of 2 points.", "The absorption of a small sphere of it in water has no strong, clear peak between 0.5 and 5 eV, but rises to 72 μm² per μm³ by 5 eV. The sphere's plasmon needs ε₁ near −3.5 and a small ε₂.", "From 5.03 eV to 5.60 eV, ε₁ is negative for one polarisation and positive for another, and that is the widest of several such stretches. But to count as hyperbolic it has to be larger in size than ε₂ in both, and no such range is 0.05 eV wide. Within that stretch it comes nearest at 5.13 eV, where ε is −0.12 + 5.2i at 17° from a and 0.11 + 5.1i nearly perpendicular to the ac plane.", "The remaining notes are on the crystal's structure and ground state.", "The crystal's relaxation began in space group P-1 with 8 atoms in the primitive cell, and ended within 0.03 Å of the higher symmetry of space group C2/m."]}, "run_times": {"this_property": ["r²SCAN single point with independent-particle optics (8 atoms, 462 k-points, 231-point k-mesh for the optics, 119 bands, k·p interpolation between the k-points): 67 s on 16 vCPUs (AMD EPYC)."]}}